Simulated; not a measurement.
{"formula": "La6Co3Ga", "space_group": "P2_1/m", "property": "magnetic ground state among collinear orders", "method": {"name": "r²SCAN", "program": "dft", "known_error": "On metals of V to Ni other than oxides and halides in our tests, it told rightly whether a magnet has a net moment or is an antiferromagnet in 82 of 96, made strong magnets' net moments 14% too large on average, and gave moments to 13 of 22 that have no magnetic order. Its competing phases and elements may have used any of our builds. Put on one zero, their energies agreed within 0.13 meV per atom in nine of ten, but about one magnetic run in fifty ended in another state."}, "notes": ["r²SCAN puts the magnetic metals Cr, Fe and Co too low in energy beside many of their compounds, so one that has been made can seem unstable, most of all where that element is among its competing phases."], "structure": {"cell": {"a": 11.776, "b": 3.979, "c": 12.435, "beta": 108.79}, "sites": [["La", "2e", 0.0426, 0.25, 0.401], ["La", "2e", 0.099, 0.25, 0.9335], ["La", "2e", 0.3621, 0.25, 0.5356], ["La", "2e", 0.583, 0.25, 0.9153], ["La", "2e", 0.716, 0.25, 0.2291], ["La", "2e", 0.7884, 0.25, 0.7483], ["Co", "2e", 0.0408, 0.25, 0.1649], ["Co", "2e", 0.3404, 0.25, 0.9106], ["Co", "2e", 0.8156, 0.25, 0.5071], ["Ga", "2e", 0.4472, 0.25, 0.3009]], "relaxed_in": "r²SCAN", "starting_structure": "a guess, made by putting other elements into a known structure and scaling its cell"}, "values": {"magnetic_order": "none", "kind_of_order_is_decided_in_this_method": true, "net_moment_μB_per_formula_unit": 0.0}, "ground_state": {"method": "r²SCAN", "program": "dft", "energy_above_hull_meV_per_atom": 149}, "notes_on_the_results": {"notes": ["No lower state came from starting with parallel spins."]}}